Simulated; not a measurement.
{"formula": "PdPt2Sn4", "space_group": "R-3m", "property": "optical response and colour of a metal", "method": {"name": "r²SCAN", "program": "dft", "known_error": "In our tests on 21 metals, its reflectance near 633 nm missed the measured one by 4 percentage points in the median, but by 19 to 28 in copper, TiN and AuAl₂, and in an earlier test by 38 in VN."}, "notes": ["The spectrum is that of independent particles, without local fields or spin–orbit coupling. The free electrons' damping isn't calculated, but taken as 0.1 eV. The transitions between bands are smeared by 0.1 eV, and their lifetimes, which would smooth peaks and dips, are left out.", "A reflectance is a flat surface's at normal incidence, and the colour is that of its mirror reflection in daylight. They and ε are means over polarisations. The film is free-standing and has that mean ε, and the sunlight is AM1.5G. The sphere is far smaller than the wavelength, and a value for a range is a mean over photon energy. The dip is the lowest clear local minimum from 390 to 750 nm, and its place is only rough.", "The lowest plasmon is taken as the first energy at which ε₁ rises through zero with an ε₂ under 2, or under 5 if that zero is sharp. The strongest peak of energy loss can lie far higher. Over 8 eV ε₁ often grazes zero, so the plasmon can be many eV wide, and another zero could have counted. Its energy hasn't been tested against measurement."], "structure": {"cell": {"a": 4.296, "c": 27.89}, "sites": [["Pd", "3a", 0, 0, 0], ["Pt", "6c", 0, 0, 0.0984], ["Sn", "6c", 0, 0, 0.2001], ["Sn", "6c", 0, 0, 0.3808]], "relaxed_in": "r²SCAN", "starting_structure": "a calculated one from the Alexandria database"}, "values": {"unscreened_plasma_energy_of_free_electrons_eV": 6.21, "least_unscreened_plasma_energy_over_polarisations_eV": 4.41, "polarisation_of_plasmon_and_onset": "across c", "lowest_plasmon_eV": 14.64, "interband_onset_eV": null, "reflectance_percent": {"450 nm": 57, "550 nm": 54, "633 nm": 59, "650 nm": 59}, "permittivity_at_633_nm": {"ε1": -4.8, "ε2": 17}, "dip_in_reflectance": {"wavelength_nm": 540, "reflectance_percent": 53}, "interband_ε2": {"0.5 eV": 35, "0.75 eV": 45, "1 eV": 30, "1.25 eV": 28, "1.5 eV": 19, "2 eV": 16, "3 eV": 16, "5 eV": 7.7}, "plasmonic_quality_−ε1/ε2_at_633_nm": 0.29, "colour_CIELAB": {"L*": 79, "a*": 4, "b*": -2, "C*": 4}, "sunlight_absorbed_by_an_opaque_piece_percent": 35, "daylight_through_a_10_nm_film_percent": 27, "width_of_hyperbolic_range_eV": 0.0, "absorption_of_a_small_sphere_in_water_um2_per_um3": {"400 to 700 nm": 14, "700 to 1350 nm": 5.1}, "mean_interband_ε2_from_800_to_2500_nm": 32}, "ground_state": {"method": "r²SCAN", "program": "dft", "energy_above_hull_meV_per_atom": 7, "magnetic_order": "none"}, "notes_on_the_results": {"notes": ["The free electrons' plasma energy is 6.21 eV (6.9 across c and 4.4 along c). The plasmon is given for light polarised across c, where the crystal conducts best. With the transitions between bands, the lowest plasmon lies at 14.64 eV, where that polarisation's ε₁ rises through zero and ε₂, with the free electrons' part, is 0.96.", "Up to 8 eV, the mean ε₂ of the transitions between bands has a local peak of 45 at 0.8 eV. For light polarised across c, the ε₂ of the transitions between bands is already over 1 at 0.3 eV, the lowest energy that is looked at, so no onset is given. A clear window, in which it stays under 1 just above the plasmon, is looked for only where the plasmon lies under 5 eV.", "At 633 nm, by axis, ε is −11 + 17i across c and 6.7 + 16i along c. Depending on the polarisation, it reflects 66% across c and 45% along c, a contrast of 21 points.", "The absorption of a small sphere of it in water has no strong, clear peak between 0.5 and 5 eV, but rises to 61 μm² per μm³ by 5 eV. The sphere's plasmon needs ε₁ near −3.5 and a small ε₂.", "From 1.50 eV to 2.95 eV, ε₁ is negative for one polarisation and positive for another. But to count as hyperbolic it has to be larger in size than ε₂ in both, and no such range is 0.05 eV wide. Within that stretch it comes nearest at 2.17 eV, where ε is −7.9 + 15i across c and 7.6 + 14i along c."]}, "run_times": {"this_property": ["r²SCAN single point with independent-particle optics (7 atoms, 400 k-points, 115 bands, k·p interpolation between the k-points): 96 s on 4 vCPUs (AMD EPYC)."]}}